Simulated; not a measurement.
{"formula": "Rb2CeS2Cl2", "space_group": "I4/mmm", "property": "effective masses", "method": {"name": "r²SCAN+rVV10 without spin–orbit coupling or phonons, as the bare bands' conductivity masses, averaged over each edge's carriers at 300 K", "program": "The DFT code and BoltzTraP2 26.3.1"}, "notes": ["A carrier's mass is the harmonic mean over directions.", "The distance to the next band is the least at one k-point, among the states within 0.1 eV of the edge.", "A density-of-states mass gives the effective density of states at 300 K, and can lie under the conductivity mass where a band isn't parabolic.", "Values are capped at 50 mₑ. A heavier mass is only rough, and the interpolation's noise can make it far too light.", "Coordinates of k are in the reciprocal axes of the conventional cell."], "caution": "Some of these results are doubtful; see the notes after them.", "values": {"electron_mass_mₑ": "over 50", "electron_masses_by_direction_mₑ": {"in the ab plane": "over 50", "along c": "over 50"}, "electron_density_of_states_mass_mₑ": 41, "effective_density_of_conduction_states_at_300_K_per_cm3": 6.7e+21, "conduction_bottom_at": "zone-boundary point k = (0.5, 0.5, 0)", "distance_to_the_next_conduction_band_eV": 0.05, "hole_mass_mₑ": 0.71, "hole_masses_by_direction_mₑ": {"in the ab plane": 0.47, "along c": "over 50"}, "hole_density_of_states_mass_mₑ": 1.8, "effective_density_of_valence_states_at_300_K_per_cm3": 6e+19, "valence_top_at": "zone-boundary point k = (0.5, 0.5, 0.5)", "distance_to_the_next_valence_band_eV": 1.15}, "structure": {"cell": {"a": 5.284, "c": 16.506}, "sites": [["Rb", "4e", 0, 0, 0.3629], ["Ce", "2a", 0, 0, 0], ["S", "4c", 0, 0.5, 0], ["Cl", "4e", 0, 0, 0.1663]], "relaxed_in": "r²SCAN+rVV10", "starting_structure": "a calculated one from the Alexandria database"}, "ground_state": {"method": "r²SCAN+rVV10", "program": "dft", "energy_above_hull_meV_per_atom": 103, "magnetic_order": "none"}, "notes_on_the_results": {"notes": ["Electrons, whose edge lies at the zone-boundary point k = (0.5, 0.5, 0): 79 mₑ in the ab plane and 4100 along c, with a harmonic mean of 120. Their density-of-states mass, with all bands and valleys, is 41.4 mₑ. At the edge's own wavevector, the next band lies 0.05 eV higher. Among the states within 0.1 eV of the edge, that vertical distance is no smaller.", "The valence band comes within 0.02 eV of its top at the zone-boundary point k = (0.5, 0.5, 0) too.", "Holes, whose edge lies at the zone-boundary point k = (0.5, 0.5, 0.5): 0.47 mₑ in the ab plane and over 54000 along c, with a harmonic mean of 0.71. Their band comes within 0.02 eV of that edge at the zone-boundary point k = (0.5, 0.5, 0), where the gap counts as direct. Their density-of-states mass, with all bands and valleys, is 1.78 mₑ. At the edge's own wavevector, the next band lies 1.31 eV lower. Among the states within 0.1 eV of the edge, that vertical distance falls to about 1.15 eV.", "The gap of these bands, 0.71 eV, is well under HSE06's with spin–orbit coupling, 1.28, so their edges may be other states than the real ones, or have other shapes.", "The conduction band may be cerium's 4f, which r²SCAN misplaces.", "The remaining notes are on the crystal's structure and ground state.", "At its size, the gap in r²SCAN+rVV10 is typically 20 to 40% too narrow, by our tests, and can be under half the real one."], "on_the_method": {"known_error": "We have no test on bands as narrow as its electrons', whose masses depend strongly on the functional, and whose real carriers often hop as small polarons."}}, "run_times": {"this_property": ["r²SCAN+rVV10 single point with band energies, 3 runs (7 atoms, 100 k-points): from 9 s (bands at 30 k-points) to 11 s (bands at 82 k-points) on 4 vCPUs (Intel Xeon), summing to 29 s.", "r²SCAN+rVV10 single point with band energies, 4 runs (7 atoms, 100 k-points): from 8 s (bands at 145 k-points) to 12 s (bands at 320 k-points) on 16 vCPUs (Intel Xeon), summing to 41 s.", "BoltzTraP2, band interpolation and Boltzmann transport (7 atoms, 8 bands, 402 irreducible k-points): 17 s on 4 vCPUs (Intel Xeon).", "Together these used 14 vCPU-minutes."]}}